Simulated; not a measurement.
{"series": "Scattering at the faces of W (bcc), with one of its outermost W atoms missing from the cell", "what_changes": "the face", "about": "These values are gathered from the members' own records, and the series may have further members that aren't given here. A pair of members is compared in the methods that have both. The methods disagree on it if two put it in opposite orders, each by more than any stated margin, and it's otherwise too close to tell if one is within that margin. Signs are counted likewise. A percentage is null where the mean size is within the margin. Agreement between methods doesn't show that they're right.", "quantities": [{"quantity": "the defect's cross-section, in Å²", "methods_and_checks": ["Plane-wave PAW DFT in the DFT code gave the probabilities with which the face reflects each Bloch state at the Fermi level of a half-infinite crystal into each other one. Boltzmann's equation then gave what that costs a current along the face, with the crystal's own band velocities and one mean free path for all states. Nothing is fitted. Structures were relaxed in r²SCAN (with rVV10 under a sheet), in cells about 1 nm wide, but for steps and ordered layers. A learned potential first relaxed any defects and roughness, and annealed or melted any cover that was laid at random, which may have ordered. All methods share those structures. Faces and their endings were chosen by their geometry, and not by their energies. drift_lost is 0 for a face that keeps every electron's velocity along it, and 1 for a diffuse one, and it passes 1 where electrons are turned back. One minus it is the specularity that gives a thick film the same resistivity under Fuchs' boundary condition on this crystal's own Fermi surface. That isn't the one that the free-electron formula would fit, nor the share that keeps its wavevector. The added resistivity times the thickness is for one such face on a film that is much thicker than the mean free path, and doesn't depend on that path. Both are means over the current's directions in the face, unless one is named. A point defect's cross-section is the rise in drift_lost over the flat bare face's, times the area for each defect. The atoms are frozen. Left out are roughness on scales beyond the cell, any conduction by surface states or by a covering layer itself, collisions while an electron lingers at the face, and a thin film's own quantised bands. This method missed its lab check. The main method differed from 14 measured rises in resistivity of thin single-crystal films, of 6 elemental metals, by a factor of 1.8 on average (all too low), with a guessed roughness or cover and the other face diffuse. In the one magnet it was over fourfold too low. It differed from 12 measured effects of covering or roughening a face by a factor of 2.0 on average, and on differences between one metal's covers did hardly better than predicting none. Nearly all of those measurements are from one laboratory. No compound has a firm check. Earlier calculations of scattering at faces missed too. For adsorbates in eight small cells, a cutoff of 570 eV, a thicker slab and a denser self-consistent mesh each moved drift_lost by at most 1.5%, four times the summed k-points by at most 3% (but one bare face's by 7%), and a deeper and finer relaxation by at most 6%. Cells 1.5 times as wide moved it by at most 3% for four rough faces and by +13% for an oxidised one, and raised four lone adsorbates' cross-sections by 0 to 23%. A smearing of 0.2 eV can itself change a face's reflections. Quantum wave packets, in tight-binding models fitted to DFT, were run on wide unrelaxed films 4 to 10 nm thick, with a lifetime of 15 fs. Their rise over the bulk's resistivity was the following multiple of this model's for the same finite film: 1.07 to 1.4 for rough Cu(111) and Cu(100), 1.4 to 1.6 for rough Rh(111), 1.6 to 2.4 for rough Mo(100), 0.8 to 0.9 for flat Cu(111), 1.2 to 1.3 for flat Rh(111), and 1.6 to 1.9 for flat Mo(100). On flat Cu(100) they gave a rise of 2 to 4%, where this model gives under 0.5%."], "members": [{"member": "W(110)", "note": "It has one in each 114 Å².", "r²SCAN": 41.8, "PBEsol": 36.4, "LAK": 43.6, "PBEsol+SOC": 44.3}, {"member": "W(100)", "note": "It has one in each 161 Å². In this cell the flat bare face is reconstructed, with its outermost atoms 0.27 Å rms off the crystal's period. It may differ in another cell or when warm.", "r²SCAN": 34.4, "PBEsol": 28.9, "LAK": 42.4, "PBEsol+SOC": 31.4}], "agreement": {"margin": 1.5, "all methods": {"on_each_member's_sign": {"agree": 2, "disagree": 0}, "on_each_pair's_order": {"agree": 0, "disagree": 0, "too_close_to_tell": 1}}, "PBEsol against r²SCAN": {"on_each_member's_sign": {"agree": 2, "disagree": 0}, "on_each_pair's_order": {"agree": 1, "disagree": 0}, "mean_difference": -5.45, "mean_absolute_difference_as_percent_of_the_mean_size": 14.3, "mean_absolute_difference_in_changes_between_members_as_percent_of_their_mean_size": 1.4}, "LAK against r²SCAN": {"on_each_member's_sign": {"agree": 2, "disagree": 0}, "on_each_pair's_order": {"agree": 0, "disagree": 0, "too_close_to_tell": 1}, "mean_difference": 4.9, "mean_absolute_difference_as_percent_of_the_mean_size": 12.9, "mean_absolute_difference_in_changes_between_members_as_percent_of_their_mean_size": 83.8}, "PBEsol+SOC against r²SCAN": {"on_each_member's_sign": {"agree": 2, "disagree": 0}, "on_each_pair's_order": {"agree": 1, "disagree": 0}, "mean_difference": -0.25, "mean_absolute_difference_as_percent_of_the_mean_size": 7.2, "mean_absolute_difference_in_changes_between_members_as_percent_of_their_mean_size": 74.3}}}, {"quantity": "the rise in resistivity times thickness for one defect on each nm², in µΩ cm nm", "methods_and_checks": ["Plane-wave PAW DFT in the DFT code gave the probabilities with which the face reflects each Bloch state at the Fermi level of a half-infinite crystal into each other one. Boltzmann's equation then gave what that costs a current along the face, with the crystal's own band velocities and one mean free path for all states. Nothing is fitted. Structures were relaxed in r²SCAN (with rVV10 under a sheet), in cells about 1 nm wide, but for steps and ordered layers. A learned potential first relaxed any defects and roughness, and annealed or melted any cover that was laid at random, which may have ordered. All methods share those structures. Faces and their endings were chosen by their geometry, and not by their energies. drift_lost is 0 for a face that keeps every electron's velocity along it, and 1 for a diffuse one, and it passes 1 where electrons are turned back. One minus it is the specularity that gives a thick film the same resistivity under Fuchs' boundary condition on this crystal's own Fermi surface. That isn't the one that the free-electron formula would fit, nor the share that keeps its wavevector. The added resistivity times the thickness is for one such face on a film that is much thicker than the mean free path, and doesn't depend on that path. Both are means over the current's directions in the face, unless one is named. A point defect's cross-section is the rise in drift_lost over the flat bare face's, times the area for each defect. The atoms are frozen. Left out are roughness on scales beyond the cell, any conduction by surface states or by a covering layer itself, collisions while an electron lingers at the face, and a thin film's own quantised bands. This method missed its lab check. The main method differed from 14 measured rises in resistivity of thin single-crystal films, of 6 elemental metals, by a factor of 1.8 on average (all too low), with a guessed roughness or cover and the other face diffuse. In the one magnet it was over fourfold too low. It differed from 12 measured effects of covering or roughening a face by a factor of 2.0 on average, and on differences between one metal's covers did hardly better than predicting none. Nearly all of those measurements are from one laboratory. No compound has a firm check. Earlier calculations of scattering at faces missed too. For adsorbates in eight small cells, a cutoff of 570 eV, a thicker slab and a denser self-consistent mesh each moved drift_lost by at most 1.5%, four times the summed k-points by at most 3% (but one bare face's by 7%), and a deeper and finer relaxation by at most 6%. Cells 1.5 times as wide moved it by at most 3% for four rough faces and by +13% for an oxidised one, and raised four lone adsorbates' cross-sections by 0 to 23%. A smearing of 0.2 eV can itself change a face's reflections. Quantum wave packets, in tight-binding models fitted to DFT, were run on wide unrelaxed films 4 to 10 nm thick, with a lifetime of 15 fs. Their rise over the bulk's resistivity was the following multiple of this model's for the same finite film: 1.07 to 1.4 for rough Cu(111) and Cu(100), 1.4 to 1.6 for rough Rh(111), 1.6 to 2.4 for rough Mo(100), 0.8 to 0.9 for flat Cu(111), 1.2 to 1.3 for flat Rh(111), and 1.6 to 1.9 for flat Mo(100). On flat Cu(100) they gave a rise of 2 to 4%, where this model gives under 0.5%."], "members": [{"member": "W(110)", "note": "It has one in each 114 Å².", "r²SCAN": 6.08, "PBEsol": 4.89, "LAK": 7.12, "PBEsol+SOC": 6.98}, {"member": "W(100)", "note": "It has one in each 161 Å². In this cell the flat bare face is reconstructed, with its outermost atoms 0.27 Å rms off the crystal's period. It may differ in another cell or when warm.", "r²SCAN": 6.7, "PBEsol": 5.0, "LAK": 9.71, "PBEsol+SOC": 6.34}], "agreement": {"margin": 0.2, "all methods": {"on_each_member's_sign": {"agree": 2, "disagree": 0}, "on_each_pair's_order": {"agree": 0, "disagree": 1}}, "PBEsol against r²SCAN": {"on_each_member's_sign": {"agree": 2, "disagree": 0}, "on_each_pair's_order": {"agree": 0, "disagree": 0, "too_close_to_tell": 1}, "mean_difference": -1.45, "mean_absolute_difference_as_percent_of_the_mean_size": 22.6, "mean_absolute_difference_in_changes_between_members_as_percent_of_their_mean_size": 82.3}, "LAK against r²SCAN": {"on_each_member's_sign": {"agree": 2, "disagree": 0}, "on_each_pair's_order": {"agree": 1, "disagree": 0}, "mean_difference": 2.03, "mean_absolute_difference_as_percent_of_the_mean_size": 31.7, "mean_absolute_difference_in_changes_between_members_as_percent_of_their_mean_size": 317.7}, "PBEsol+SOC against r²SCAN": {"on_each_member's_sign": {"agree": 2, "disagree": 0}, "on_each_pair's_order": {"agree": 0, "disagree": 1}, "mean_difference": 0.27, "mean_absolute_difference_as_percent_of_the_mean_size": 9.9, "mean_absolute_difference_in_changes_between_members_as_percent_of_their_mean_size": 203.2}}}]}